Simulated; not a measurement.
{"formula": "La6PdSb2", "space_group": "P-62m", "property": "magnetic ground state among collinear orders", "method": {"name": "r²SCAN+rVV10", "program": "dft", "known_error": "On metals with no moment on V to Ni or in an f shell in our tests, it told rightly whether a magnet has a net moment or is an antiferromagnet in 4 of 7, gave moments to 7 of 18 that have no magnetic order, and made weak magnets' moments several times too large. Its competing phases and elements may have used any of our builds. Put on one zero, their energies agreed within 0.13 meV per atom in nine of ten, but about one magnetic run in fifty ended in another state."}, "notes": ["The moments are spins alone, and a site's is that within a sphere whose radius is about 0.4 of its atom's shortest bond.", "A label such as La1 counts that element's sites, in the structure's order.", "The values with spin–orbit coupling rest on a further run, with no atom moved and the spins started along c. All the others leave it out.", "r²SCAN+rVV10 can give a metal moments that are too large, or that the real one lacks, and can choose the wrong order."], "caution": "Some of these results are doubtful; see the notes after them.", "structure": {"cell": {"a": 8.769, "c": 4.238}, "sites": [["La", "3f", 0.4147, 0, 0], ["La", "3g", 0.7544, 0, 0.5], ["Pd", "1a", 0, 0, 0], ["Sb", "2d", "1/3", "2/3", 0.5]], "relaxed_in": "r²SCAN+rVV10", "starting_structure": "a calculated one from the Alexandria database"}, "values": {"magnetic_order": "ferrimagnetic", "kind_of_order_is_decided_in_this_method": true, "net_moment_μB_per_formula_unit": 0.85, "magnetisation_T": 0.035, "site_moments_μB": {"La1": [0.2, -0.16], "La2": [0.17, -0.03]}, "spin_polarisation_at_fermi_level_percent": -19, "with_spin_orbit": {"sizes_of_spin_moments_μB": {"La": {"from": 0.04, "to": 0.18}}, "net_spin_moment_μB_per_formula_unit": 0.72}, "without_it_on_the_same_k_points": {"sizes_of_spin_moments_μB": {"La": {"from": 0.04, "to": 0.18}}, "net_spin_moment_μB_per_formula_unit": 0.7}, "list_of_orders": [{"order": "the ground state's order (spins opposed in all of the La1–La2 pairs at 3.65 Å and 2/3 of the La1–La1 pairs at 4.55 Å)", "energy_meV_per_magnetic_atom": -13.1}, {"order": "spins opposed in half of the La1–La1 pairs at 4.55 Å (0.2 μB on only 5/12 of the La)", "energy_meV_per_magnetic_atom": -10.9}, {"order": "spins opposed in all of the La1–La2 pairs at 3.65 Å and all of the La1–La1 pairs at 4.55 Å (0.2 μB on only 1/3 of the La)", "energy_meV_per_magnetic_atom": -4.3}, {"order": "parallel spins (0.3 μB on only half of the La)", "energy_meV_per_magnetic_atom": 0}]}, "ground_state": {"method": "r²SCAN+rVV10", "program": "dft", "energy_above_hull_meV_per_atom": 36}, "notes_on_the_results": {"notes": ["By their coarse meshes of k-points, the list's energies can be several meV off.", "The polarisation is averaged over about 0.1 eV, and is negative since it favours the minority spin.", "Spins are opposed in all of the La1–La2 pairs at 3.65 Å and in none at 3.81 Å.", "This is the lowest state found from seven collinear starts. The list's distances and energies, per magnetic atom, are from rougher runs with fewer k-points, on the structure relaxed from parallel spins. With the two compared states relaxed and with the full k-points, this state lies 16.2 meV per magnetic atom below parallel spins. The list leaves out the state without moments, which lies at +27. The atoms that count as magnetic here are 2/3 of the La.", "In its magnetic order, a distortion shifts atoms by up to 0.02 Å, which is averaged out in the structure that is given."]}}